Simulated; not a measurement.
{"property": "adsorption energy", "adsorbate": "CCTBA", "adsorbate_name": "dicobalt hexacarbonyl tert-butylacetylene", "adsorbate_formula": "C12H10Co2O6", "surface": "bare cubic TaN(100), distorted", "definition": "The energy of the slab with one adsorbate, less those of the relaxed clean slab and the free adsorbate, so that a negative one means binding. It has no zero-point, thermal or spin–orbit term.", "method": "Plane-wave PAW DFT, with a dipole correction and Gaussian smearing of 0.2 eV, extrapolated to none. r²SCAN+rVV10 relaxed the slabs at a cutoff of 570 eV with a Γ-centred 3×3 mesh. rev-vdW-DF2 and vdW-DF2 each relaxed the lowest structure and its references again, with no search of its own (so a looser form may be lower in it) and with the slab scaled to its own lattice, at 510 eV (570 for vdW-DF2). The free adsorbate is in a box, at Γ with 0.01 eV of smearing, relaxed from a conformer that the learned potential OrbMol chose. The DFT code's cutoffs are the middle of a smooth edge, and its single points have its search for lower electronic states. The slab's runs have no spin, and that with the adsorbate was tested for a magnetic state.", "slab": "The slab was cut from the bulk crystal, with 3 atomic layers. The lowest is held at the bulk's places. The best arrangements from annealing with the learned potential PET-MAD-S were at most 0.01 eV lower in DFT. Its cell has 48 Ta and 48 N, and one adsorbate on one side, which is 0.65 per nm².", "search": "The learned potential PET-MAD with D3 and another learned potential proposed poses from 240 starts and 64 further moves. DFT took a few steps in 14 trials, and went on to relax 4. The search was for the whole molecule, and didn't look for its reactions, whose products may lie much lower. A further search with PET-MAD, from 80 more starts, let the molecule's ligands slip on its metal, and DFT's trials include its best whole poses. Starts were put in contact, so a barrier may lie between the gas and a structure here.", "known_errors": "Against 5 measured energies of small molecules on RuO₂, IrO₂ and TiN, r²SCAN+rVV10 failed our check. It missed them by 0.47 eV on average (41% of their mean), mostly binding too strongly. The other methods' errors in the energies were 31% in rev-vdW-DF2, 17% in vdW-DF2 and 36% in RPBE. None of those adsorbates had Co. Against the RPA on its own structures, on Cu, Ru, Mo and TiN, r²SCAN+rVV10 bound molecules more strongly by 0.42 eV on average (44%, in 38 cases), and atoms and radicals by 0.45 eV (12%, in 17). rev-vdW-DF2 did so by 21% and 13%. In 70 random cases, two searches that were at least as thorough as this one differed by over 0.05 eV in five (by up to 1.2 eV, or about 50%), and in a sixth only one of them found a minimum with the molecule whole. So a lower structure is missed in a few per cent or more. In 25 cases, 1.3 to 2 times the area moved the energy by 0.02 eV on average (1%), and 0.19 at most. On ten metallic faces two more held layers moved CO's and O's energies by 0.06 eV on average (2%), and by 0.13 at most. ", "notes": ["Real cubic TaN has vacancies. This perfect, thin slab distorts, which lifts one top N in four and lowers the energy by about 0.17 eV for each top Ta. That pattern is this cell's, not a measured one, and an adsorbate can change it.", "The energies here count from a higher, metastable form."], "doubts": ["Some of these results are doubtful; see the notes after them."], "adsorption_energy_eV": {"r²SCAN+rVV10": -5.34, "rev-vdW-DF2": -4.46, "vdW-DF2": -3.22}, "agreement": "The 3 functionals agree on the sign. They span 2.12 eV, or 40% of r²SCAN+rVV10's value.", "in_r²SCAN+rVV10": {"geometry": {"about": "A bond here is a distance within 0.4 Å of the sum of two covalent radii, or 0.3 Å with H.", "binding": "4 of its O are each bonded to 1 Ta of the surface; 4 of its C are each bonded to 1 Ta of the surface.", "bonds_to_the_surface": {"adsorbate O (which had bonds to 1 C) to surface Ta (which had 5 N among its neighbours)": {"ang": [2.12, 2.13, 2.13, 2.13], "bond_index_ICOBI": [0.47, 0.46, 0.45, 0.45]}, "adsorbate C (which had bonds to 1 Co and 1 O) to surface Ta (which had 5 N among its neighbours)": {"ang": [2.23, 2.24, 2.28, 2.29], "bond_index_ICOBI": [0.71, 0.7, 0.67, 0.67]}}, "height_of_its_lowest_O_over_the_outermost_N_ang": 1.7, "its_most_changed_bonds_free_and_adsorbed_ang": {"Co–Co": [[2.445, 3.079]], "C–O": [[1.142, 1.251], [1.141, 1.249], [1.142, 1.249], [1.142, 1.249]], "Co–C": [[1.966, 2.063], [1.965, 2.06], [1.94, 2.005], [1.944, 2.006]]}, "largest_move_in_the_slab_but_for_H_ang": {"N": 0.61}, "shortest_distance_to_its_periodic_images_ang": 4.72}, "parts_of_the_energy_eV": {"straining_the_slab": 3.87, "straining_the_adsorbate": 4.34, "between_its_periodic_images_without_the_slab": 0.0, "joining_the_two_in_those_shapes": -13.55}, "rVV10's_term_within_the_whole_eV": -1.14, "bader_charges_e": {"net_on_the_adsorbate's_atoms": -2.93, "at_its_closest_bonds_before_and_after": {"adsorbate O (which had bonds to 1 C)": [-1.19, -1.25], "adsorbate C (which had bonds to 1 Co and 1 O)": [1.01, 0.38], "surface Ta (which had 5 N among its neighbours)": [1.82, 2.11]}}, "dipole_of_the_free_adsorbate_debye": 2.81, "work_function_clean_and_covered_eV": [3.35, 4.27], "d_band_centre_of_the_clean_site_from_the_fermi_level_eV": {"Ta": 0.56}, "other_relaxed_structures": [{"binding": "4 of its C are each bonded to 1 Ta of the surface; 1 of its C is bonded to 2 Ta of the surface; 4 of its O are each bonded to 1 Ta of the surface; 1 of its H is bonded to 1 Ta of the surface; 1 of its Co is bonded to 1 Ta of the surface. Within the adsorbate 1 Co–C and 1 Co–Co bonds opened. Within the slab 1 Ta–N bond opened.", "closest_bonds": ["adsorbate C (which had bonds to 2 C and 2 Co) to surface Ta (which had 5 N among its neighbours), 2.06 Å", "adsorbate C (which had bonds to 1 Co and 1 O) to surface Ta (which had 5 N among its neighbours), 2.16 Å"], "energy_from_the_same_zero_eV": -5.31}], "structure": {"about": "In Å, from the slab's nearest atom, with z along the outward normal.", "cell_ang": [[12.409, 0.0, 0.0], [0.0, 12.409, 0.0], [0.0, 0.0, 29.0]], "adsorbate": ["C -0.29 -1.62 6.42", "C -1.50 -1.35 5.51", "C -2.78 -1.48 6.34", "C -1.40 0.08 4.96", "C -1.52 -2.39 4.42", "C -1.54 -3.71 4.28", "Co 0.01 -3.04 3.20", "C 0.08 -1.56 2.28", "O 0.10 -0.33 2.09", "C 0.03 -4.49 2.22", "O 0.03 -5.74 2.10", "C 1.36 -3.27 4.27", "O 2.30 -3.46 4.90", "Co -3.07 -2.99 3.20", "C -4.43 -3.14 4.26", "O -5.39 -3.28 4.89", "C -3.11 -1.51 2.26", "O -3.13 -0.27 2.09", "C -3.10 -4.44 2.23", "O -3.10 -5.68 2.10", "H -0.33 -0.94 7.28", "H 0.65 -1.43 5.89", "H -0.29 -2.64 6.79", "H -2.91 -2.50 6.71", "H -2.72 -0.81 7.20", "H -3.65 -1.20 5.75", "H -0.48 0.22 4.40", "H -2.25 0.30 4.31", "H -1.41 0.79 5.79", "H -1.55 -4.62 4.85"], "nearest_atoms_of_the_slab": ["Ta 0.00 0.00 0.00", "Ta -3.02 -6.09 0.01", "Ta -3.04 0.11 0.00", "Ta -0.03 -6.21 0.03", "Ta 0.04 -3.03 0.53", "Ta -3.08 -2.99 0.53", "N -1.51 -4.50 0.02", "N 1.62 -4.57 0.05", "N -4.65 -4.55 0.01", "N -1.54 -1.55 0.04", "N -4.68 -1.50 0.02", "N 1.64 -1.51 0.00", "N -1.59 -7.70 0.39", "N -1.46 1.63 0.31", "N -4.63 1.64 0.16", "N 1.60 1.63 0.11", "N 1.60 -7.70 0.10", "N -4.67 -7.70 0.10", "Ta -6.30 0.16 -0.04", "Ta 3.27 0.18 -0.04", "Ta -6.27 -6.14 -0.08", "Ta 3.25 -6.06 -0.05"]}}, "as_the_other_functionals_relaxed_it": {"rev-vdW-DF2": {"lattice_longer_by_percent": 0.4, "bond_from_its_O_to_Ta_ang": 2.13}, "vdW-DF2": {"lattice_longer_by_percent": 2.9, "binding": "4 of its C are each bonded to 1 Ta of the surface; 4 of its O are each bonded to 1 Ta of the surface. Within the adsorbate 1 Co–Co bond opened. Within the slab 2 Ta–N bonds opened.", "bond_from_its_C_to_Ta_ang": 2.27, "note": "Relaxed again without the adsorbate, its slab ended 0.05 eV below its first form in this functional, and its energies count from that lower one."}}, "orbital_levels_from_the_vacuum_eV": {"about": "An empty level within 1.2 eV of the vacuum is left out.", "r²SCAN+rVV10": {"free_adsorbate": {"highest_filled": -6.08, "lowest_empty": -3.33}}}, "notes_on_the_results": {"doubts": ["With the adsorbate, r²SCAN+rVV10 has a magnetic state about 0.05 eV lower, which wasn't taken.", "It counts as whole, but has 1 Co–Co bond stretched by over 18%, and so has gone part of the way to a reaction."]}, "runs_below": "They are those on the slab with its adsorbate, and any that ran out of memory. The references' had like inputs, and are left out with their warnings. The first steps were stopped after six on purpose, which the DFT code can call a failure.", "run_times": ["run in the DFT code that needed more memory, 4 runs: 147 to 297 s each on 8 vCPUs (AMD EPYC).", "relaxations with a learned potential, and not DFT (126 atoms): 27 s on one shared H100.", "search for poses with the learned potential PET-MAD-S 1.6.0 and D3, 2 runs (126 atoms): 1,903 to 2,091 s each on 16 vCPUs (AMD EPYC).", "r²SCAN+rVV10 first steps from several poses in the DFT code, 4 runs (126 atoms): 2,414 to 4,039 s each on 16 vCPUs (AMD EPYC, Intel Xeon).", "r²SCAN+rVV10 relaxation, 5 runs (126 atoms): 2,554 to 5,273 s each on 16 vCPUs (AMD EPYC, Intel Xeon).", "r²SCAN+rVV10 single point (126 atoms): 8,919 s on 32 vCPUs (AMD EPYC).", "r²SCAN+rVV10 single point, 2 runs (126 atoms): 805 to 840 s each on 16 vCPUs (AMD EPYC).", "run in the DFT code that needed more memory: 624 s on 16 vCPUs (AMD EPYC).", "rev-vdW-DF2 relaxation (126 atoms): 1,917 s on 16 vCPUs (Intel Xeon).", "rev-vdW-DF2 single point (126 atoms): 252 s on 16 vCPUs (AMD EPYC).", "vdW-DF2 relaxation (126 atoms): 3,041 s on 16 vCPUs (Intel Xeon).", "vdW-DF2 single point (126 atoms): 304 s on 16 vCPUs (AMD EPYC)."]}